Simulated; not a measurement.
{"formula": "CaCdSn", "space_group": "P-62m", "property": "surface energy and work function", "of": {"face": "(1 1 -2 1)", "terminations": ["half a plane of CdSn, with 2 Sn at 1.49 Å beneath it as cut", "half a plane of CdSn, with Ca at 0.44 Å beneath it as cut"]}, "method": {"name": "r²SCAN on a slab", "program": "dft", "known_error": "In our r²SCAN tests, work functions were 0.2 eV too low on average and up to 0.7 (37 faces of 16 crystals), and five elements' mean surface energies within 21% of measurement; compounds' are untested."}, "notes": ["The surface stress is rough: in our test on one face of a metal, it went from 0.8 to 1.9 N/m with the mesh and the thickness.", "The cut leaves half of one plane on each side, and a face that ends in a whole plane can have very different values.", "The cut breaks 12.4 Ca–Cd (3.41 to 3.68 Å), 9.3 Ca–Sn (3.26 to 3.27 Å), 7.5 Cd–Sn (2.92 to 3.04 Å), 5.0 Ca–Ca (3.96 Å) and 1.2 Cd–Cd (3.35 Å) bonds per nm², for the two new faces together.", "The slab's two sides differ, so its energy and stress are their means, and any pair of numbers is in the order of the terminations.", "The slab is bare and stoichiometric. A learned potential (PET-OMat) chose its cut and starting positions, from which r²SCAN relaxed it, with its middle held. A reconstruction may have been missed, and no other thickness was tried.", "The values leave out spin–orbit coupling.", "The remaining notes are on the crystal's structure and ground state.", "A real form can lie above another if it is made at high pressure or temperature. DFT can also misrank two forms, as r²SCAN puts rutile above anatase, and hcp Co above bcc."], "caution": "The crystal's structure or ground state is in some doubt; see the notes after the results.", "structure": {"cell": {"a": 7.664, "c": 4.686}, "sites": [["Ca", "3f", 0.4251, 0, 0], ["Cd", "3g", 0.7478, 0, 0.5], ["Sn", "1a", 0, 0, 0], ["Sn", "2d", "1/3", "2/3", 0.5]], "relaxed_in": "r²SCAN", "starting_structure": "a calculated one from the Materials Project", "slab": {"atoms": 72, "thickness_A": 11.9, "surface_cell": {"a": 8.98, "b": 17.97, "gamma": 84.7}}}, "values": {"mean_surface_energy_J_per_m2": 0.81, "work_function_eV": [4.28, 3.57], "mean_tensile_surface_stress_averaged_over_directions_N_per_m": 0.8, "outer_atoms_move_out_from_slab_middle_A": [{"Sn": 0.04, "Cd": -0.18}, {"Sn": 0.03, "Cd": -0.22}]}, "ground_state": {"method": "r²SCAN", "program": "dft", "energy_above_hull_meV_per_atom": 14, "magnetic_order": "none"}, "notes_on_the_results": {"notes": ["Another cut of this face gives 0.72 J/m², as the mean of its two sides.", "The remaining notes are on the crystal's structure and ground state.", "The crystal lies 14 meV per atom above another structure of this formula, one built by analogy with a form of CaHgSn, in space group P6_3mc."]}, "run_times": {"this_property": ["The learned potential PET-OMat, first guess at the structure, which DFT may not use (9 atoms): 7 s on 4 vCPUs (AMD EPYC).", "The learned potential PET-OMat, screening and relaxations of candidate slabs, 3 runs (at most 112 atoms): from 24 s (1 face) to 4.1 min (11 faces) on 16 vCPUs (AMD EPYC), summing to 5.2 min.", "r²SCAN relaxation in a fixed cell, 6 runs (cell with vacuum): from 23 s (18 atoms, 40 k-points, 5 steps) to 7.5 min (72 atoms, 15 k-points, 7 steps) on 16 vCPUs (AMD EPYC), summing to 13 min.", "r²SCAN single point, 8 runs: from 31 s (27 atoms, 64 k-points, cell with vacuum) to 7.6 min (72 atoms, 28 k-points, cell with vacuum) on 16 vCPUs (AMD EPYC), summing to 16 min.", "r²SCAN single point, 3 runs (9 atoms): from 37 s (896 k-points) to 2.0 min (960 k-points) on 4 vCPUs (AMD EPYC), summing to 4.5 min.", "Together these used 9.4 vCPU-hours.", "These runs were for 6 cuts of its faces together."]}}